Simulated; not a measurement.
{"formula": "Na3Ce2AcS6", "space_group": "C2/m", "property": "electric field gradients and quadrupole couplings", "method": {"name": "r²SCAN+rVV10", "program": "dft", "known_error": "In our tests on 74 crystals, none a known magnet or with a U, 83 quadrupole couplings lay typically 10% from the measured ones, but small ones can be far off, and in four salts with nearly degenerate d orbitals Fe's Mössbauer splittings were mostly 1.6 to 3 times too large."}, "notes": ["The gradients are for atoms at rest. Vzz is the tensor's principal value of largest size. A coupling is the size of eQVzz/h, for the isotope's tabulated quadrupole moment Q (Stone, IAEA, INDC(NDS)-0833, 2021). A site's number counts its element's sites in the structure's order.", "Spin–orbit coupling is left out, which can move the gradients at and beside Ce. In our tests it moved some heavy elements' by next to nothing, and Bi's in Bi₂Se₃ by over half.", "We haven't compared a gradient at Ac with measurement, so the known error doesn't cover it.", "The gradients are those of the magnetic state, whose order, uneven filling of the orbitals or slight distortion can give a site a gradient or an asymmetry that the structure's symmetry forbids. Where it makes a site's atoms differ, the largest is given. An NQR line leaves out the hyperfine field of that order, which would split it.", "The remaining notes are on the crystal's structure and ground state.", "r²SCAN leaves the 4f electron of trivalent Ce at the Fermi level, which can make an insulator a metal. A partly filled 4f shell has several states in r²SCAN, and a calculation can end in one that is up to 0.1 eV per atom above the lowest.", "r²SCAN+rVV10 can choose the wrong magnetic order, or give one to a crystal that really has none."], "caution": "The crystal's structure or ground state is in some doubt; see the notes after the results.", "structure": {"cell": {"a": 7.305, "b": 12.659, "c": 7.005, "beta": 110.35}, "sites": [["Na", "2a", 0, 0, 0], ["Na", "4g", 0, 0.332, 0], ["Ce", "4h", 0, 0.1666, 0.5], ["Ac", "2d", 0, 0.5, 0.5], ["S", "4i", 0.2368, 0, 0.7417], ["S", "8j", 0.2485, 0.1719, 0.2611]], "relaxed_in": "r²SCAN+rVV10", "starting_structure": "a calculated one from the Alexandria database"}, "values": {"sites": {"Na1": {"Vzz_1e21_V_per_m2": -0.35, "asymmetry": 0.66, "Vzz_axis": "towards a neighbouring S", "isotope": "23Na", "quadrupole_coupling_size_MHz": 0.887, "highest_NQR_line_MHz": 0.474}, "Na2": {"Vzz_1e21_V_per_m2": 0.19, "asymmetry": 0.21, "Vzz_axis": "at 79° to its shortest bond (to S)", "isotope": "23Na", "quadrupole_coupling_size_MHz": 0.477, "highest_NQR_line_MHz": 0.24}, "Ce": {"Vzz_1e21_V_per_m2": null}, "Ac": {"Vzz_1e21_V_per_m2": 14.3, "asymmetry": 0.12}, "S1": {"Vzz_1e21_V_per_m2": -0.49, "asymmetry": 0.56, "isotope": "33S", "quadrupole_coupling_size_MHz": 0.83, "highest_NQR_line_MHz": 0.436}, "S2": {"Vzz_1e21_V_per_m2": -0.5, "asymmetry": 0.09, "isotope": "33S", "quadrupole_coupling_size_MHz": 0.842, "highest_NQR_line_MHz": 0.421}}}, "ground_state": {"method": "r²SCAN+rVV10", "program": "dft", "energy_above_hull_meV_per_atom": 6, "magnetic_order": "antiferromagnetic", "kind_of_order_is_decided_in_this_method": false}, "notes_on_the_results": {"notes": ["In 10²¹ V/m², Vzz comes out as +3.58 (asymmetry 0.10) at Ce. That isn't given as a value, since the f shell may be partly filled, and this calculation can't be relied on for which of its orbitals are filled.", "The remaining notes are on the crystal's structure and ground state.", "The magnetic order is undecided, since the lowest states are too close to rank with confidence.", "The gap depends on the order: in r²SCAN+rVV10 and on the same k-points, another state, with a net moment of 2.0 μB per formula unit, has a gap that is 0.11 eV narrower.", "Beside the open 4f shell of trivalent Ce, the gap in r²SCAN+rVV10 usually opens at the 4f levels, and one of this size was typically a third of HSE06's in our tests."]}, "run_times": {"this_property": ["r²SCAN+rVV10 single point with electric field gradients (12 atoms, 135 k-points, spin-polarised): 1.9 min on 16 vCPUs (Intel Xeon)."]}}